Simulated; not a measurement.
{"formula": "Y2CoGa8", "space_group": "P4/mmm", "property": "electric field gradients and quadrupole couplings", "method": {"name": "r²SCAN", "program": "dft", "known_error": "In our tests on 74 crystals, 83 quadrupole couplings of various elements lay typically 10% from the measured ones, and within 25% four times in five, though small ones can be far off."}, "notes": ["The gradients are for atoms at rest. Vzz is the tensor's principal value of largest size. A coupling is the size of eQVzz/h, for the isotope's tabulated quadrupole moment Q (Stone, IAEA, INDC(NDS)-0833, 2021). A site's number counts its element's sites in the structure's order.", "The remaining notes are on the crystal's structure and ground state.", "r²SCAN puts the magnetic metals Cr, Fe and Co too low in energy beside many of their compounds, so one that has been made can seem unstable, most of all where that element is among its competing phases."], "values": {"sites": {"Y": {"Vzz_1e21_V_per_m2": null}, "Co": {"Vzz_1e21_V_per_m2": null}, "Ga1": {"Vzz_1e21_V_per_m2": 7.37, "asymmetry": 0.12, "Vzz_axis": "at right angles to c", "isotope": "69Ga", "quadrupole_coupling_size_MHz": 30.5, "highest_NQR_line_MHz": 15.3}, "Ga2": {"Vzz_1e21_V_per_m2": 6.39, "asymmetry": 0.0, "Vzz_axis": "along c", "isotope": "69Ga", "quadrupole_coupling_size_MHz": 26.4, "highest_NQR_line_MHz": 13.2}, "Ga3": {"Vzz_1e21_V_per_m2": 12.7, "asymmetry": 0.42, "Vzz_axis": "at right angles to c", "isotope": "69Ga", "quadrupole_coupling_size_MHz": 52.7, "highest_NQR_line_MHz": 27.1}}}, "structure": {"cell": {"a": 4.206, "c": 11.024}, "sites": [["Y", "2g", 0, 0, 0.3055], ["Co", "1a", 0, 0, 0], ["Ga", "2e", 0, 0.5, 0.5], ["Ga", "2h", 0.5, 0.5, 0.3017], ["Ga", "4i", 0, 0.5, 0.1151]], "relaxed_in": "r²SCAN", "starting_structure": "a calculated one from the Materials Project"}, "ground_state": {"method": "r²SCAN", "program": "dft", "energy_above_hull_meV_per_atom": 21, "magnetic_order": "none"}, "notes_on_the_results": {"notes": ["In 10²¹ V/m², Vzz comes out as under 0.005 in size at Y and −0.68 (asymmetry 0.00) at Co. That isn't given as a value, since it changes much with the k-points.", "By Löwdin's projections, Ga1's p orbital along the axis of Vzz holds 0.55 electrons, and the two across it 0.71 each on average; Ga2's p orbital along the axis of Vzz holds 0.60 electrons, and the two across it 0.72 each on average; Ga3's p orbital along the axis of Vzz holds 0.53 electrons, and the two across it 0.77 each on average. These counts move charge from anions to cations, so they compare only between sites with like neighbours, and to about 0.03 electron. In our tests such counts followed large changes of a gradient, but not always those of about 10%."]}, "run_times": {"this_property": ["r²SCAN single point with electric field gradients (11 atoms, 968 k-points): 9 s on 16 vCPUs (AMD EPYC).", "r²SCAN single point with electric field gradients (11 atoms, 432 k-points): 18 s on 4 vCPUs (AMD EPYC).", "r²SCAN single point (11 atoms, 432 k-points): 24 s on 4 vCPUs (AMD EPYC).", "Together these used 5.2 vCPU-minutes."]}}